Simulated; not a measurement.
{"material": "BaTiO₃/BiAl₀.₅Sc₀.₅O₃ on BaTiO₃(001)", "family": "junctions of perovskite oxides", "design": {"substrate": "BaTiO3", "face": "001", "first": "BaTiO3", "second": "BiAl0.5Sc0.5O3"}, "junction": "BaTiO₃/BiAl₀.₅Sc₀.₅O₃ on BaTiO₃(001)", "structure": "perovskite", "substrate": "BaTiO₃", "face": "(001)", "method": {"program": "dft", "version": "0.2.0 for most permittivities and relaxations of superlattices", "settings": "PAW at 520 eV. Each layer is relaxed in r²SCAN as a strained bulk crystal. Its band edges are those of a dielectric-dependent hybrid, which is PBE0 with its share of exact exchange set once to the inverse of the layer's electronic permittivity in r²SCAN. r²SCAN adds the shifts from a finer k-mesh and from spin–orbit coupling. The potentials at the atoms of an r²SCAN superlattice line up the two layers, whose middles are held while the interfaces relax, and the barriers are the mean of its two interfaces'."}, "check_against_measurements": {"summary": "The barrier for holes was compared with five measured junctions (Schafranek et al., 2011; Treske et al., 2015; Baniecki et al., 2017; Kim et al., 2019; Hoffmann et al., 2026), which are too few for a verdict. Two of the five are photoemission values that their authors think 0.3 and 0.4 eV too small, and two more junctions were left out since laboratories disagree. Its mean error was 0.58 eV in a value, more than the measured values' mean size of 0.34 eV, and 0.43 eV in a change between two junctions, which beats predicting no change (0.73 eV) only through one of the five. Two barriers calculated as 1.1 eV were measured as 0.16 and 0.30 eV, and one calculated as −0.54 eV as 0.15 eV. HSE06, which hadn't been chosen beforehand, did better on the same five, with 0.37 eV in a value and 0.16 eV in a change. The barrier for electrons did worse than predicting no change, with a mean error of 1.2 eV on six junctions, whose values were derived from valence offsets and gaps, or from tunnelling fits that their authors call underestimates (Kim et al., 2017 and 2019; Cho et al., 2021). Alloys and the gaps are unchecked.", "properties": {"barrier for holes": {"bar": "missed, with too few cases, an error in a change of 0.43 eV, against a bar of 0.35 and 0.73 for predicting no change, and an error in a value of 0.58 eV, against a bar of 0.17", "least_change_taken_as_resolved": "0.75 eV"}}, "failed": {"barrier for electrons": "an error in a change of 0.83 eV, against a bar of 0.13 and 0.27 for predicting no change"}}, "warnings": "An alloy is one small ordered cell, the interfaces are undoped, and the atoms don't vibrate. Whether a layer could be grown, or would relax its strain, separate or take another structure, is untested. Each bulk layer keeps a centre of inversion, so a ferroelectric is calculated unpolarised. The superlattice's free planes can polarise. In five junctions with a titanate, barring their moves in the plane changed the r²SCAN line-up by up to 0.05 eV. Relaxed in the DFT code's r²SCAN, eleven alloys' lattice constants lay from 0.1% below to 0.8% above the interpolated ones, so an alloy's strains can be out by that much. Two B cations in equal amounts are in rock-salt order, whose gap may be far from a random alloy's. The layers share an AO plane at one interface and a BO₂ plane at the other, and the barriers are the mean of the two. Those planes leave no charge even where the cations' valences differ, so any electron gas is left out.", "definitions": "The barrier for electrons is the second layer's conduction edge less the first's, and that for holes is the first's valence edge less the second's. Of the four methods, the last is the result, and the only one that the check against measurements speaks of. The substrate only sets the lattice in the plane. Strain is positive under tension, against a lattice that in an alloy is interpolated linearly between calculated ones.", "barriers_from_the_first_layer_into_the_second_eV": {"r²SCAN": {"electrons": 1.055, "holes": -0.131}, "HSE06": {"electrons": 0.865, "holes": -0.327}, "dielectric-dependent hybrid": {"electrons": 0.928, "holes": -0.206}, "that hybrid with spin–orbit coupling": {"electrons": 0.515, "holes": -0.165}}, "calculated_alignment": "staggered (type II)", "layers": [{"material": "BaTiO₃", "is_an_ordered_model_of_an_alloy": false, "strains_along_the_cell_vectors_in_the_plane_percent": [0.0, 0.0], "principal_strains_in_the_plane_percent": [0.0, 0.0], "strain_along_the_growth_percent": -0.01, "mean_bonds_A": {"Ti–O": 1.997}, "mean_B_O_B_angles_degrees": {"in the plane": 180.0, "across the plane": 180.0}, "electronic_permittivity_r2scan": 6.04, "share_of_exact_exchange": 0.165, "orbitals_of_the_edges_r2scan": {"valence": {"O 2p": 1.0}, "conduction": {"Ti 3d": 1.0}}, "gap_eV": {"r²SCAN": 2.173, "HSE06": 3.222, "dielectric-dependent hybrid": 3.203, "that hybrid with spin–orbit coupling": 3.187}, "structure_before_relaxing_A": {"symbols": ["O", "O", "O", "O", "O", "O", "O", "O", "O", "O", "O", "O", "Ti", "Ti", "Ti", "Ti", "Ba", "Ba", "Ba", "Ba"], "cell": [[5.649, 0.0, 0.0], [0.0, 5.649, 0.0], [0.0, 0.0, 7.988]], "positions": [[1.271025, 1.553475, -0.199722], [4.095525, 1.271025, 0.199722], [1.553475, 4.377975, -0.199722], [4.377975, 4.095525, 0.199722], [0.282418, 0.0, 1.997], [2.542082, 2.8245, 1.997], [1.271025, 1.553475, 4.193722], [4.095525, 1.271025, 3.794278], [1.553475, 4.377975, 4.193722], [4.377975, 4.095525, 3.794278], [-0.282418, 0.0, 5.991], [3.106918, 2.8245, 5.991], [0.0, 0.0, 0.0], [2.8245, 2.8245, 0.0], [0.0, 0.0, 3.994], [2.8245, 2.8245, 3.994], [2.8245, 0.0, 1.997], [0.0, 2.8245, 1.997], [2.8245, 0.0, 5.991], [0.0, 2.8245, 5.991]]}, "structure_after_relaxing_A": {"symbols": ["O", "O", "O", "O", "O", "O", "O", "O", "O", "O", "O", "O", "Ti", "Ti", "Ti", "Ti", "Ba", "Ba", "Ba", "Ba"], "cell": [[5.649, 0.0, 0.0], [0.0, 5.649, 0.0], [0.0, 0.0, 7.987592]], "positions": [[1.412402, 1.412211, 7.987475], [4.236902, 1.412289, 0.000116], [1.412098, 4.236711, 7.987475], [4.236598, 4.236789, 0.000116], [0.000198, -4.3e-05, 1.996898], [2.824302, 2.824457, 1.996898], [1.412402, 1.412211, 3.993912], [4.236902, 1.412289, 3.99368], [1.412098, 4.236711, 3.993912], [4.236598, 4.236789, 3.99368], [5.648802, 4.3e-05, 5.990694], [2.824698, 2.824543, 5.990694], [0.0, 0.0, -0.0], [2.8245, 2.8245, -0.0], [-0.0, 0.0, 3.993796], [2.8245, 2.8245, 3.993796], [2.824537, -9e-06, 1.996898], [-3.7e-05, 2.824491, 1.996898], [2.824463, 9e-06, 5.990694], [3.7e-05, 2.824509, 5.990694]]}}, {"material": "BiAl₀.₅Sc₀.₅O₃", "is_an_ordered_model_of_an_alloy": true, "strains_along_the_cell_vectors_in_the_plane_percent": [2.28, 2.28], "principal_strains_in_the_plane_percent": [2.28, 2.28], "strain_along_the_growth_percent": -0.22, "mean_bonds_A": {"Al–O": 1.935, "Sc–O": 2.125}, "mean_B_O_B_angles_degrees": {"in the plane": 155.5, "across the plane": 153.8}, "electronic_permittivity_r2scan": 5.63, "share_of_exact_exchange": 0.178, "orbitals_of_the_edges_r2scan": {"valence": {"O 2p": 0.827, "Al 3p": 0.007, "Sc 3d": 0.01, "Bi 6s": 0.118, "Bi 6p": 0.029}, "conduction": {"O 2s": 0.128, "O 2p": 0.102, "Sc 4s": 0.013, "Sc 3d": 0.156, "Bi 6s": 0.012, "Bi 6p": 0.587}}, "gap_eV": {"r²SCAN": 3.097, "HSE06": 3.76, "dielectric-dependent hybrid": 3.925, "that hybrid with spin–orbit coupling": 3.537}, "structure_before_relaxing_A": {"symbols": ["O", "O", "O", "O", "O", "O", "O", "O", "O", "O", "O", "O", "Al", "Sc", "Sc", "Al", "Bi", "Bi", "Bi", "Bi"], "cell": [[5.649, 0.0, 0.0], [0.0, 5.649, 0.0], [0.0, 0.0, 7.705995]], "positions": [[1.271025, 1.553475, -0.192643], [4.095525, 1.271025, 0.192643], [1.553475, 4.377975, -0.192643], [4.377975, 4.095525, 0.192643], [0.282461, 0.0, 1.926499], [2.542039, 2.8245, 1.926499], [1.553475, 1.271025, 4.04564], [4.377975, 1.553475, 3.660355], [1.271025, 4.095525, 4.04564], [4.095525, 4.377975, 3.660355], [-0.282461, 0.0, 5.779496], [3.106961, 2.8245, 5.779496], [0.0, 0.0, 0.0], [2.8245, 2.8245, 0.0], [0.0, 0.0, 3.852997], [2.8245, 2.8245, 3.852997], [2.8245, 0.0, 1.926499], [0.0, 2.8245, 1.926499], [2.8245, 0.0, 5.779496], [0.0, 2.8245, 5.779496]]}, "structure_after_relaxing_A": {"symbols": ["O", "O", "O", "O", "O", "O", "O", "O", "O", "O", "O", "O", "Al", "Sc", "Sc", "Al", "Bi", "Bi", "Bi", "Bi"], "cell": [[5.649, 0.0, 0.0], [0.0, 5.649, 0.0], [-0.003103, -0.321228, 7.793746]], "positions": [[1.063855, 1.316037, 7.599428], [4.177195, 1.212519, 0.377293], [1.468701, 4.115252, 7.416453], [4.582041, 4.011734, 0.194318], [0.410781, 0.113598, 1.849541], [2.412167, 2.550288, 2.047333], [1.75599, 1.02662, 4.091191], [4.294753, 1.451366, 3.51958], [1.351144, 3.876405, 4.274166], [3.889907, 4.301152, 3.702555], [5.235115, -0.434826, 5.944206], [3.23373, 2.777484, 5.746414], [0.0, 0.0, 0.0], [2.8245, 2.8245, -0.0], [-0.001552, -0.160614, 3.896873], [2.822948, 2.663886, 3.896873], [2.825158, 0.226226, 2.144348], [-0.00221, 2.43766, 1.752525], [2.820739, -0.547454, 5.649398], [-0.000894, 2.890112, 6.041221]]}}], "superlattice": {"thicknesses_A": {"BaTiO₃": 22.0, "BiAl₀.₅Sc₀.₅O₃": 25.3}, "atoms_held": [1, 3, 6, 8, 11, 14, 17, 20, 23, 26, 29, 31, 34, 36, 39, 42, 45, 48, 51, 53, 56, 59, 63, 66, 70, 73, 76, 79, 82, 85, 89, 92, 95, 98, 102, 105, 108, 111, 115, 118], "structure_before_relaxing_A": {"symbols": ["O", "O", "O", "O", "O", "O", "O", "O", "O", "O", "O", "O", "O", "O", "O", "O", "O", "O", "O", "O", "O", "O", "O", "O", "O", "O", "O", "O", "O", "O", "O", "O", "O", "Ti", "Ti", "Ti", "Ti", "Ti", "Ti", "Ti", "Ti", "Ti", "Ti", "Ti", "Ba", "Ba", "Ba", "Ba", "Ba", "Ba", "Ba", "Ba", "Ba", "Ba", "Ba", "O", "O", "O", "O", "O", "O", "O", "O", "O", "O", "O", "O", "O", "O", "O", "O", "O", "O", "O", "O", "O", "O", "O", "O", "O", "O", "O", "O", "O", "O", "O", "O", "O", "O", "O", "O", "O", "O", "O", "Al", "Al", "Al", "Sc", "Sc", "Sc", "Sc", "Sc", "Sc", "Sc", "Al", "Al", "Al", "Bi", "Bi", "Bi", "Bi", "Bi", "Bi", "Bi", "Bi", "Bi", "Bi", "Bi", "Bi", "Bi"], "cell": [[5.649, 0.0, 0.0], [0.0, 5.649, 0.0], [-0.010085, -1.043991, 47.295552]], "positions": [[1.402317, 0.36822, 47.295436], [1.412402, 1.412211, 7.987475], [1.412402, 1.412211, 15.975067], [4.236902, 1.412289, 7.987708], [4.236902, 1.412289, 15.9753], [1.402013, 3.19272, 47.295436], [1.412098, 4.236711, 7.987475], [1.412098, 4.236711, 15.975067], [4.236598, 4.236789, 7.987708], [4.236598, 4.236789, 15.9753], [0.000198, -4.3e-05, 1.996898], [0.000198, -4.3e-05, 9.98449], [0.000198, -4.3e-05, 17.972082], [2.824302, 2.824457, 1.996898], [2.824302, 2.824457, 9.98449], [2.824302, 2.824457, 17.972082], [1.412402, 1.412211, 3.993912], [1.412402, 1.412211, 11.981504], [1.412402, 1.412211, 19.969096], [4.236902, 1.412289, 3.99368], [4.236902, 1.412289, 11.981272], [4.236902, 1.412289, 19.968864], [1.412098, 4.236711, 3.993912], [1.412098, 4.236711, 11.981504], [1.412098, 4.236711, 19.969096], [4.236598, 4.236789, 3.99368], [4.236598, 4.236789, 11.981272], [4.236598, 4.236789, 19.968864], [-0.000198, 4.3e-05, 5.990694], [-0.000198, 4.3e-05, 13.978286], [2.824698, 2.824543, 5.990694], [2.824698, 2.824543, 13.978286], [2.824698, 2.824543, 21.965878], [-0.0, -0.0, 0.0], [-0.0, -0.0, 7.987592], [-0.0, 0.0, 15.975184], [2.8245, 2.8245, 7.987592], [2.8245, 2.8245, 15.975184], [-0.0, -0.0, 3.993796], [-0.0, -0.0, 11.981388], [-0.0, 0.0, 19.96898], [2.8245, 2.8245, 3.993796], [2.8245, 2.8245, 11.981388], [2.8245, 2.8245, 19.96898], [2.824537, -9e-06, 1.996898], [2.824537, -9e-06, 9.98449], [2.824537, -9e-06, 17.972082], [-3.7e-05, 2.824491, 1.996898], [-3.7e-05, 2.824491, 9.98449], [-3.7e-05, 2.824491, 17.972082], [2.824463, 9e-06, 5.990694], [2.824463, 9e-06, 13.978286], [3.7e-05, 2.824509, 5.990694], [3.7e-05, 2.824509, 13.978286], [3.7e-05, 2.824509, 21.965878], [1.066182, 1.556958, 23.719996], [1.06308, 1.23573, 31.513742], [1.059976, 0.914502, 39.307488], [4.176419, 1.132212, 24.291607], [4.173316, 0.810984, 32.085353], [4.170214, 0.489756, 39.879099], [4.177195, 1.212519, 0.377293], [1.471028, 4.356173, 23.537021], [1.467926, 4.034945, 31.330767], [1.464822, 3.713717, 39.124513], [4.581266, 3.931427, 24.108632], [4.578162, 3.610199, 31.902378], [4.57506, 3.288971, 39.696124], [4.582041, 4.011734, 0.194318], [0.410006, 0.033291, 25.763855], [0.406902, -0.287937, 33.557601], [0.4038, -0.609165, 41.351347], [2.411392, 2.469981, 25.961647], [2.408289, 2.148753, 33.755393], [2.405186, 1.827525, 41.549139], [1.755215, 0.946313, 28.005505], [1.752112, 0.625085, 35.799251], [1.749009, 0.303857, 43.592997], [4.293978, 1.371059, 27.433894], [4.290874, 1.049831, 35.22764], [4.287772, 0.728603, 43.021386], [1.350368, 3.796098, 28.18848], [1.347266, 3.47487, 35.982226], [1.344162, 3.153642, 43.775972], [3.889132, 4.220845, 27.616869], [3.886028, 3.899617, 35.410615], [3.882926, 3.578389, 43.204361], [5.237443, -0.193905, 22.064774], [5.23434, -0.515133, 29.85852], [5.231237, 4.812639, 37.652266], [5.228134, 4.491411, 45.446012], [3.232955, 2.697177, 29.660728], [3.229851, 2.375949, 37.454474], [3.226748, 2.054721, 45.24822], [-0.000776, -0.080307, 23.914314], [-0.003879, -0.401535, 31.70806], [-0.006982, -0.722763, 39.501806], [2.823724, 2.744193, 23.914314], [2.820621, 2.422965, 31.70806], [2.817518, 2.101737, 39.501806], [2.8245, 2.8245, -0.0], [-0.002327, -0.240921, 27.811187], [-0.00543, -0.562149, 35.604933], [-0.008533, -0.883377, 43.398679], [2.822172, 2.583579, 27.811187], [2.81907, 2.262351, 35.604933], [2.815966, 1.941123, 43.398679], [2.824382, 0.145919, 26.058662], [2.82128, -0.175309, 33.852408], [2.818177, -0.496537, 41.646154], [-0.002986, 2.357353, 25.666839], [-0.006089, 2.036125, 33.460585], [5.639809, 1.714897, 41.254331], [2.823066, -0.306533, 21.769966], [2.819964, -0.627761, 29.563712], [2.81686, 4.700011, 37.357458], [2.813758, 4.378783, 45.151204], [-0.00167, 2.809805, 29.955535], [-0.004773, 2.488577, 37.749281], [-0.007876, 2.167349, 45.543027]]}, "structure_after_relaxing_A": {"symbols": ["O", "O", "O", "O", "O", "O", "O", "O", "O", "O", "O", "O", "O", "O", "O", "O", "O", "O", "O", "O", "O", "O", "O", "O", "O", "O", "O", "O", "O", "O", "O", "O", "O", "Ti", "Ti", "Ti", "Ti", "Ti", "Ti", "Ti", "Ti", "Ti", "Ti", "Ti", "Ba", "Ba", "Ba", "Ba", "Ba", "Ba", "Ba", "Ba", "Ba", "Ba", "Ba", "O", "O", "O", "O", "O", "O", "O", "O", "O", "O", "O", "O", "O", "O", "O", "O", "O", "O", "O", "O", "O", "O", "O", "O", "O", "O", "O", "O", "O", "O", "O", "O", "O", "O", "O", "O", "O", "O", "O", "Al", "Al", "Al", "Sc", "Sc", "Sc", "Sc", "Sc", "Sc", "Sc", "Al", "Al", "Al", "Bi", "Bi", "Bi", "Bi", "Bi", "Bi", "Bi", "Bi", "Bi", "Bi", "Bi", "Bi", "Bi"], "cell": [[5.649, 0.0, 0.0], [0.0, 5.649, 0.0], [-0.010085, -1.043991, 47.295552]], "positions": [[1.250484, 0.410056, 47.145006], [1.412402, 1.412211, 7.987475], [1.395476, 1.363754, 15.977223], [4.236902, 1.412289, 7.987708], [4.252166, 1.36118, 15.983797], [1.425601, 3.295295, 46.961509], [1.412098, 4.236711, 7.987475], [1.434423, 4.18167, 15.966182], [4.236598, 4.236789, 7.987708], [4.217199, 4.178037, 15.975111], [0.067095, -0.017865, 1.985481], [0.000198, -4.3e-05, 9.98449], [0.012108, -0.013975, 17.959043], [2.760185, 2.819557, 2.078038], [2.824302, 2.824457, 9.98449], [2.81023, 2.838519, 17.973338], [1.39479, 1.345952, 4.029366], [1.412402, 1.412211, 11.981504], [1.4308, 1.456821, 19.979197], [4.265576, 1.353752, 3.982052], [4.236902, 1.412289, 11.981272], [4.238218, 1.491454, 19.909794], [1.413775, 4.18978, 4.035744], [1.412098, 4.236711, 11.981504], [1.369851, 4.303113, 20.020145], [4.209533, 4.195782, 3.998499], [4.236598, 4.236789, 11.981272], [4.210463, 4.337091, 19.97587], [-0.009567, -0.010591, 5.997012], [-0.000198, 4.3e-05, 13.978286], [2.829457, 2.806649, 6.020332], [2.824698, 2.824543, 13.978286], [2.935472, 2.996631, 21.877855], [-0.045205, 0.124831, 0.052415], [0.0, 0.0, 7.987592], [0.003341, 0.09892, 15.99699], [2.8245, 2.8245, 7.987592], [2.825237, 2.920004, 15.956908], [0.008942, 0.097601, 4.039829], [0.0, 0.0, 11.981388], [0.027102, -0.092148, 20.009738], [2.813438, 2.930044, 3.989932], [2.8245, 2.8245, 11.981388], [2.851751, 2.670983, 19.914535], [2.819322, 0.005583, 2.007679], [2.824537, -9e-06, 9.98449], [2.829141, -0.017202, 17.985848], [-0.00542, 2.852002, 2.055625], [-3.7e-05, 2.824491, 9.98449], [0.006217, 2.832909, 17.96135], [2.826844, 0.016385, 6.015226], [2.824463, 9e-06, 13.978286], [-0.004241, 2.840872, 6.019461], [3.7e-05, 2.824509, 13.978286], [0.051232, 2.748141, 21.926951], [1.265401, 1.431311, 23.852532], [1.06308, 1.23573, 31.513742], [1.069288, 0.914974, 39.279564], [4.30583, 1.311644, 24.216961], [4.173316, 0.810984, 32.085353], [4.183294, 0.501414, 39.855078], [4.174085, 1.265086, 0.052236], [1.512638, 4.382135, 23.736497], [1.467926, 4.034945, 31.330767], [1.465957, 3.713859, 39.111222], [4.309672, 4.312269, 23.886141], [4.578162, 3.610199, 31.902378], [4.572632, 3.296079, 39.690072], [4.452984, 4.101109, 0.062191], [0.375564, 0.063837, 25.805918], [0.406902, -0.287937, 33.557601], [0.413372, -0.615026, 41.312614], [2.434065, 2.469657, 26.025683], [2.408289, 2.148753, 33.755393], [2.400256, 1.824585, 41.519672], [1.795357, 0.919784, 28.008915], [1.752112, 0.625085, 35.799251], [1.775534, 0.266055, 43.551317], [4.363948, 1.423053, 27.449227], [4.290874, 1.049831, 35.22764], [4.302063, 0.732301, 42.97721], [1.342964, 3.784717, 28.205794], [1.347266, 3.47487, 35.982226], [1.31225, 3.111407, 43.7375], [3.864561, 4.260485, 27.624799], [3.886028, 3.899617, 35.410615], [3.858544, 3.591046, 43.142802], [5.451819, 0.02035, 21.950647], [5.233666, -0.503176, 29.867065], [5.231237, 4.812639, 37.652266], [5.254872, 4.445662, 45.335763], [3.240751, 2.690388, 29.667732], [3.229851, 2.375949, 37.454474], [3.23736, 2.072717, 45.173018], [0.100351, -0.07975, 23.863639], [-0.003879, -0.401535, 31.70806], [-0.000945, -0.714661, 39.481349], [2.798593, 2.764477, 23.99627], [2.820621, 2.422965, 31.70806], [2.817453, 2.098889, 39.486264], [2.833044, 2.797229, -0.050045], [-0.00854, -0.25172, 27.844891], [-0.00543, -0.562149, 35.604933], [0.001972, -0.892233, 43.324578], [2.84877, 2.582856, 27.837295], [2.81907, 2.262351, 35.604933], [2.803735, 1.93124, 43.351304], [2.802706, 0.144395, 26.017981], [2.82128, -0.175309, 33.852408], [2.827989, -0.512651, 41.604185], [0.038338, 2.289987, 25.709169], [-0.006089, 2.036125, 33.460585], [5.636977, 1.728886, 41.233447], [3.082301, -0.468691, 22.150926], [2.812892, -0.613925, 29.567243], [2.81686, 4.700011, 37.357458], [2.816291, 4.364536, 45.115064], [0.002145, 2.796957, 29.969454], [-0.004773, 2.488577, 37.749281], [-0.059726, 2.205021, 45.525103]]}}, "run_times": ["r²SCAN relaxation of a strained layer in the DFT code, 4 runs (20 atoms): 22 to 81 s each on 16 vCPUs (AMD EPYC, Intel Xeon).", "r²SCAN bands and permittivity of a strained layer in the DFT code, 2 runs (20 atoms): 106 to 219 s each on 16 vCPUs (Intel Xeon).", "r²SCAN, HSE06, dielectric-dependent hybrid and spin–orbit levels of a strained layer in the DFT code, 2 runs (20 atoms): 122 to 190 s each on 16 vCPUs (AMD EPYC, Intel Xeon).", "r²SCAN relaxation of the superlattice (120 atoms): 488 s on 16 vCPUs (Intel Xeon)."]}